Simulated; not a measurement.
{"series": "The ions of RhOClₙ, in the gas", "what_changes": "the number of Cl ligands, n", "about": "These values are gathered from the members' own records, and the series may have further members that aren't given here. A pair of members is compared in the methods that have both. The methods disagree on it if two put it in opposite orders, each by more than any stated margin, and it's otherwise too close to tell if one is within that margin. Signs are counted likewise. A percentage is null where the mean size is within the margin. Agreement between methods doesn't show that they're right.", "quantities": [{"quantity": "the vertical ionisation energy, in eV", "methods_and_checks": ["Single points in PySCF, in a triple-zeta basis with diffuse functions (quadruple zeta for CCSD(T)), on ωB97X-D3(BJ) structures, with a shared spin–orbit shift and, unless the value is vertical, zero-point energy. A member may never have been made. The check that follows covers only the members that are marked as within it. On 24 measured vertical ionisation energies of transition metals' compounds (d⁰ and d¹⁰ halides and oxides, metallocenes and two carbonyls), ωB97M-V is off by a mean of 0.22 eV (2.3%), which passes the limit of 5% that was set beforehand, as do its trends."], "members": [{"member": "RhO", "ωB97M-V": 8.67, "PBE0-D3(BJ)": 8.81, "r²SCAN-D4": 8.86, "B2GP-PLYP-D3(BJ)": 8.89, "CCSD(T)": 8.65}, {"member": "RhOCl", "note": "In ωB97M-V, RhOCl⁺ at the neutral's structure is a mixture of spins (⟨S²⟩ is 0.91, against 0.75 for a pure doublet), and no energy is corrected for that.", "ωB97M-V": 10.13, "PBE0-D3(BJ)": 10.02, "r²SCAN-D4": 9.81, "B2GP-PLYP-D3(BJ)": 10.42, "CCSD(T)": 10.05}, {"member": "RhOCl2", "ωB97M-V": 10.72, "PBE0-D3(BJ)": 10.42, "r²SCAN-D4": 10.08, "B2GP-PLYP-D3(BJ)": 10.53, "CCSD(T)": 10.48}], "agreement": {"margin": 0.05, "all methods": {"on_each_member's_sign": {"agree": 3, "disagree": 0}, "on_each_pair's_order": {"agree": 3, "disagree": 0}}, "PBE0-D3(BJ) against ωB97M-V": {"on_each_member's_sign": {"agree": 3, "disagree": 0}, "on_each_pair's_order": {"agree": 3, "disagree": 0}, "mean_difference": -0.09, "mean_absolute_difference_as_percent_of_the_mean_size": 1.9, "mean_absolute_difference_in_changes_between_members_as_percent_of_their_mean_size": 21.5}, "r²SCAN-D4 against ωB97M-V": {"on_each_member's_sign": {"agree": 3, "disagree": 0}, "on_each_pair's_order": {"agree": 3, "disagree": 0}, "mean_difference": -0.257, "mean_absolute_difference_as_percent_of_the_mean_size": 3.9, "mean_absolute_difference_in_changes_between_members_as_percent_of_their_mean_size": 40.5}, "B2GP-PLYP-D3(BJ) against ωB97M-V": {"on_each_member's_sign": {"agree": 3, "disagree": 0}, "on_each_pair's_order": {"agree": 3, "disagree": 0}, "mean_difference": 0.107, "mean_absolute_difference_as_percent_of_the_mean_size": 2.4, "mean_absolute_difference_in_changes_between_members_as_percent_of_their_mean_size": 23.4}, "CCSD(T) against ωB97M-V": {"on_each_member's_sign": {"agree": 3, "disagree": 0}, "on_each_pair's_order": {"agree": 3, "disagree": 0}, "mean_difference": -0.113, "mean_absolute_difference_as_percent_of_the_mean_size": 1.2, "mean_absolute_difference_in_changes_between_members_as_percent_of_their_mean_size": 10.7}}}, {"quantity": "the adiabatic ionisation energy, in eV", "methods_and_checks": ["Single points in PySCF, in a triple-zeta basis with diffuse functions (quadruple zeta for CCSD(T)), on ωB97X-D3(BJ) structures, with a shared spin–orbit shift and, unless the value is vertical, zero-point energy. A member may never have been made. Each ion has the lowest form that any start reached. Other isomers weren't searched for, and may lie lower. The check that follows covers only the members that are marked as within it. On 23 measured adiabatic ionisation energies of transition metals' compounds (small oxides, carbonyls, Cp compounds and three monofluorides), ωB97M-V is off by a mean of 0.22 eV (2.9%), which passes the limit of 5% that was set beforehand, as do its trends."], "members": [{"member": "RhO", "ωB97M-V": 8.6, "PBE0-D3(BJ)": 8.74, "r²SCAN-D4": 8.84, "B2GP-PLYP-D3(BJ)": 8.68, "CCSD(T)": 8.64}, {"member": "RhOCl", "note": "The methods disagree on the spin of RhOCl⁺: the quartet is lower in r²SCAN-D4, by up to 0.08 eV. The relaxed RhOCl⁺ is taken as the doublet in every method. In the reference determinant of CCSD(T), RhOCl⁺ is a mixture of spins (⟨S²⟩ is 1.16, against 0.75 for a pure doublet), which makes CCSD(T) and B2GP-PLYP-D3(BJ) less sure.", "ωB97M-V": 10.03, "PBE0-D3(BJ)": 9.93, "r²SCAN-D4": 9.77, "B2GP-PLYP-D3(BJ)": 10.2, "CCSD(T)": 9.95}, {"member": "RhOCl2", "note": "The methods disagree on the spin of RhOCl2⁺: the singlet is lower in B2GP-PLYP-D3(BJ), by up to 0.49 eV. The relaxed RhOCl2⁺ is taken as the triplet in every method.", "ωB97M-V": 10.63, "PBE0-D3(BJ)": 10.34, "r²SCAN-D4": 10.02, "B2GP-PLYP-D3(BJ)": 10.49, "CCSD(T)": 10.42}], "agreement": {"margin": 0.05, "all methods": {"on_each_member's_sign": {"agree": 3, "disagree": 0}, "on_each_pair's_order": {"agree": 3, "disagree": 0}}, "PBE0-D3(BJ) against ωB97M-V": {"on_each_member's_sign": {"agree": 3, "disagree": 0}, "on_each_pair's_order": {"agree": 3, "disagree": 0}, "mean_difference": -0.0833, "mean_absolute_difference_as_percent_of_the_mean_size": 1.8, "mean_absolute_difference_in_changes_between_members_as_percent_of_their_mean_size": 21.2}, "r²SCAN-D4 against ωB97M-V": {"on_each_member's_sign": {"agree": 3, "disagree": 0}, "on_each_pair's_order": {"agree": 3, "disagree": 0}, "mean_difference": -0.21, "mean_absolute_difference_as_percent_of_the_mean_size": 3.8, "mean_absolute_difference_in_changes_between_members_as_percent_of_their_mean_size": 41.9}, "B2GP-PLYP-D3(BJ) against ωB97M-V": {"on_each_member's_sign": {"agree": 3, "disagree": 0}, "on_each_pair's_order": {"agree": 3, "disagree": 0}, "mean_difference": 0.0367, "mean_absolute_difference_as_percent_of_the_mean_size": 1.3, "mean_absolute_difference_in_changes_between_members_as_percent_of_their_mean_size": 15.3}, "CCSD(T) against ωB97M-V": {"on_each_member's_sign": {"agree": 3, "disagree": 0}, "on_each_pair's_order": {"agree": 3, "disagree": 0}, "mean_difference": -0.0833, "mean_absolute_difference_as_percent_of_the_mean_size": 1.1, "mean_absolute_difference_in_changes_between_members_as_percent_of_their_mean_size": 12.3}}}, {"quantity": "the adiabatic electron affinity, in eV", "methods_and_checks": ["Single points in PySCF, in a triple-zeta basis with diffuse functions (quadruple zeta for CCSD(T)), on ωB97X-D3(BJ) structures, with a shared spin–orbit shift and, unless the value is vertical, zero-point energy. A member may never have been made. Each ion has the lowest form that any start reached. Other isomers weren't searched for, and may lie lower. The check that follows covers only the members that are marked as within it. On 36 measured adiabatic electron affinities of transition metals' compounds (mostly oxides and carbonyls, with only two halides), ωB97M-V is off by a mean of 0.20 eV (9.8%), which passes the limit of 12% that was set beforehand, as do its trends."], "members": [{"member": "RhO", "note": "It's within the check. ωB97M-V's adiabatic electron affinity is 0.38 eV (24%) below the measured value that our check had for this molecule. CCSD(T) is within 0.02 eV of it. ωB97M-V is 0.36 eV from CCSD(T) for this value, so the main value is unsure. Its own record has more doubts.", "ωB97M-V": 1.2, "PBE0-D3(BJ)": 1.31, "r²SCAN-D4": 1.53, "B2GP-PLYP-D3(BJ)": 1.45, "CCSD(T)": 1.56}, {"member": "RhOCl", "ωB97M-V": 3.04, "PBE0-D3(BJ)": 2.91, "r²SCAN-D4": 2.78, "B2GP-PLYP-D3(BJ)": 2.86, "CCSD(T)": 2.94}, {"member": "RhOCl2", "ωB97M-V": 3.62, "PBE0-D3(BJ)": 3.4, "r²SCAN-D4": 3.22, "B2GP-PLYP-D3(BJ)": 3.35, "CCSD(T)": 3.45}], "agreement": {"margin": 0.05, "all methods": {"on_each_member's_sign": {"agree": 3, "disagree": 0}, "on_each_pair's_order": {"agree": 3, "disagree": 0}}, "PBE0-D3(BJ) against ωB97M-V": {"on_each_member's_sign": {"agree": 3, "disagree": 0}, "on_each_pair's_order": {"agree": 3, "disagree": 0}, "mean_difference": -0.08, "mean_absolute_difference_as_percent_of_the_mean_size": 5.9, "mean_absolute_difference_in_changes_between_members_as_percent_of_their_mean_size": 13.6}, "r²SCAN-D4 against ωB97M-V": {"on_each_member's_sign": {"agree": 3, "disagree": 0}, "on_each_pair's_order": {"agree": 3, "disagree": 0}, "mean_difference": -0.11, "mean_absolute_difference_as_percent_of_the_mean_size": 12.6, "mean_absolute_difference_in_changes_between_members_as_percent_of_their_mean_size": 30.2}, "B2GP-PLYP-D3(BJ) against ωB97M-V": {"on_each_member's_sign": {"agree": 3, "disagree": 0}, "on_each_pair's_order": {"agree": 3, "disagree": 0}, "mean_difference": -0.0667, "mean_absolute_difference_as_percent_of_the_mean_size": 8.9, "mean_absolute_difference_in_changes_between_members_as_percent_of_their_mean_size": 21.5}, "CCSD(T) against ωB97M-V": {"on_each_member's_sign": {"agree": 3, "disagree": 0}, "on_each_pair's_order": {"agree": 3, "disagree": 0}, "mean_difference": 0.03, "mean_absolute_difference_as_percent_of_the_mean_size": 8.0, "mean_absolute_difference_in_changes_between_members_as_percent_of_their_mean_size": 21.9}}}, {"quantity": "the peak of the total cross section for ionisation by electrons, in Å²", "methods_and_checks": ["The binary-encounter-Bethe (BEB) model, on PySCF's Hartree–Fock orbitals with its threshold moved to DFT's ionisation energy, or on G₀W₀'s levels from ωB97X-D3(BJ). Both have core potentials beyond Ne. On 1 measured peak cross section of a transition metal's compound, BEB on Hartree–Fock's levels is off by 0.30 Å² (2.0%), but that is too few to judge."], "members": [{"member": "RhO", "BEB on Hartree–Fock's levels": 7.37, "BEB on G₀W₀'s levels": 8.58}, {"member": "RhOCl", "BEB on Hartree–Fock's levels": 8.96, "BEB on G₀W₀'s levels": 10.5}, {"member": "RhOCl2", "BEB on Hartree–Fock's levels": 11.0, "BEB on G₀W₀'s levels": 13.1}], "agreement": {"BEB on G₀W₀'s levels against BEB on Hartree–Fock's levels": {"on_each_member's_sign": {"agree": 3, "disagree": 0}, "on_each_pair's_order": {"agree": 3, "disagree": 0}, "mean_difference": 1.62, "mean_absolute_difference_as_percent_of_the_mean_size": 17.7, "mean_absolute_difference_in_changes_between_members_as_percent_of_their_mean_size": 24.5}}}, {"quantity": "the mean static electronic polarisability, in Å³", "methods_and_checks": ["ωB97M-V without its VV10 term, in PySCF, with all electrons in x2c-TZVPPall and diffuse functions. The polarisability is the electronic part alone, from the dipole in small static fields. The check that follows covers only the members that are marked as within it. On 16 measured polarisabilities (of hydrides, halides, three metallocenes and OsO4), ωB97M-V is off by a mean of 0.31 Å³ (3.6%), which passes the limit of 6% that was set beforehand, as do its trends."], "members": [{"member": "RhO", "ωB97M-V": 5.6}, {"member": "RhOCl", "ωB97M-V": 7.87}, {"member": "RhOCl2", "ωB97M-V": 10.4}]}]}